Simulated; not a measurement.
{"formula": "ScPt2In7", "space_group": "I4/mmm", "property": "Bader charges", "method": {"name": "r²SCAN, with Bader's analysis of the density", "program": "our DFT code", "known_error": "In our tests on over 100 crystals, our DFT code's and VASP's mean charges of an element differed by 0.01 e in the median, and by about 0.3 e at most, in perchlorates, where our DFT code's match a calculation with all the electrons."}, "notes": ["Sites are numbered by element in the order of the structure's list, and are given only where an element's atoms differ by 0.05 e or more.", "A Bader charge is not an oxidation state: in a salt it's usually smaller, and in an alloy it also counts how the atoms share the space.", "Our own script averages the atoms' charges, and gives any maximum of the density on a bond between two like atoms of a non-metal or metalloid to those atoms.", "Electrons between the atoms, as in an electride, count as an atom's unless the density has a maximum there.", "The values leave out spin–orbit coupling."], "structure": {"cell": {"a": 4.551, "c": 21.379}, "sites": [["Sc", "2a", 0, 0, 0], ["Pt", "4e", 0, 0, 0.1729], ["In", "2b", 0, 0, 0.5], ["In", "4d", 0, 0.5, 0.25], ["In", "8g", 0, 0.5, 0.1026]], "relaxed_in": "r²SCAN", "starting_structure": "a calculated one, made by putting other elements into a structure from the Materials Project or the Crystallography Open Database and relaxing it with the learned potential PET-OMat"}, "values": {"mean_charges_e": {"Sc": 1.39, "Pt": -1.35, "In": 0.19}, "charges_of_unlike_sites_e": {"In1": -0.48, "In2": 0.69, "In3": 0.11}, "mean_basin_volumes_Å3": {"Sc": 13.2, "Pt": 25.2, "In": 22.5}}, "ground_state": {"method": "r²SCAN", "program": "our DFT code", "energy_above_hull_meV_per_atom": 0, "magnetic_order": "none"}, "run_times": {"this_property": ["Our DFT code, r²SCAN single point with Bader charges (10 atoms, 512 k-points): 41 s on 4 vCPUs (AMD EPYC)."]}}